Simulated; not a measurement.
{"formula": "Cs2Y2PaSe6", "space_group": "C2/m", "property": "refractive index and optical absorption", "method": {"name": "r²SCAN+rVV10 by independent particles, moved to HSE06's gap, without excitons, local fields, phonons or spin–orbit coupling", "program": "dft", "known_error": "We have no test on magnets, and in our tests on 54 other crystals with direct gaps over 1.2 eV, it missed the refractive index measured below the gap by 3% on average."}, "notes": ["Spin–orbit coupling, which is left out, splits a partly filled f shell, and may change the gap and this spectrum markedly.", "The onsets share the error of HSE06's gap. We have no test on such magnets, and in our tests on four magnetic dioxides of actinides HSE06 missed the measured gap by 0.3 eV on average.", "Coordinates of k are in the reciprocal axes of the conventional cell.", "The remaining notes are on the crystal's structure and ground state.", "Few compounds of Pa have been made, so a missing competing phase is likelier than usual.", "A partly filled 5f shell has several states in r²SCAN, and a calculation can end in one that is up to 0.1 eV per atom above the lowest, with another gap and another ranking of the magnetic orders.", "r²SCAN puts the filled 5f levels of protactinium too high and the empty ones too low, so the real gap may be much wider than r²SCAN's.", "With spin–orbit coupling a gap in r²SCAN+rVV10 is usually too narrow, so it needn't be nearer the real one than the gap without.", "r²SCAN+rVV10 can choose the wrong magnetic order, or give one to a crystal that really has none."], "caution": "Some of these results are doubtful; see the notes after them.", "structure": {"cell": {"a": 7.223, "b": 12.523, "c": 8.823, "beta": 106}, "sites": [["Cs", "4g", 0, 0.1676, 0], ["Y", "4h", 0, 0.3334, 0.5], ["Pa", "2c", 0, 0, 0.5], ["Se", "4i", 0.2709, 0, 0.3152], ["Se", "8j", 0.2285, 0.166, 0.6848]], "relaxed_in": "r²SCAN+rVV10", "starting_structure": "a calculated one from the Alexandria database"}, "values": {"refractive_index_at_long_wavelengths": 2.15, "electronic_permittivity": 4.64, "refractive_index_at_589_nm": 2.34, "refractive_index_at_589_nm_by_polarisation": {"perpendicular to the ab plane": 2.15, "along b": 2.42, "along a": 2.43}, "birefringence_at_long_wavelengths": 0.13, "birefringence_at_589_nm": 0.279, "abbe_number": null, "onset_of_direct_absorption_at_1_per_μm_eV": 2.15, "onset_above_band_gap_eV": 0.04, "onset_of_direct_absorption_at_10_per_μm_eV": 4.36, "direct_absorption_at_589_nm_per_μm": 0, "efficiency_of_an_ideal_solar_cell_0.5_μm_thick_by_direct_absorption_percent": 13.8}, "ground_state": {"method": "r²SCAN+rVV10", "program": "dft", "energy_above_hull_meV_per_atom": 0, "magnetic_order": "ferromagnetic", "kind_of_order_is_decided_in_this_method": false}, "notes_on_the_results": {"notes": ["Every transition is moved up by 1.32 eV, which makes the least direct gap 2.11 eV, as in HSE06. That is also its band gap.", "The transition across r²SCAN+rVV10's least direct gap, at the zone-boundary point k = (0, 1, 0), is weak: its Kane energy 2|p|²/m is 0.03 eV, as a mean over polarisations. The first transition at that point whose mean Kane energy is 1 eV or more lies 2.25 eV higher.", "Some polarisation reaches 1 per μm at 2.13 eV, but from 3.36 to 4.06 eV none does, and only at 4.13 eV do they all. The first polarisation lies along a and the last at 7° from c, 83° apart. In between, the strongest absorption falls back to 0.17 per μm, at 3.58 eV.", "Up to 9 eV, the mean ε₂, smoothed by 0.1 eV, has peaks of 0.63 at 2.3 eV, 6.3 at 4.7 eV and 7.2 at 7.9 eV.", "The mean index doesn't rise from 656 nm to 486, where it is 2.25 and 2.24, so it has no Abbe number.", "Sunlight (AM1.5G) offers 12.3 mA/cm² above the band gap of 2.11 eV, of which a film 500 nm thick on a mirror, with no reflection at its front, absorbs 8.3. With only the radiative loss of a perfect absorber with that gap, a film's efficiency would be 13.8%. That is as uncertain as the absorption near the edge.", "The shift exceeds the gap that it corrects, so the strength of the absorption near the edge is uncertain. Where that absorption is strong, the index is uncertain too, even at long wavelengths. In a magnet one shift for all transitions is crude, and those within an ion's own shell, which colour many such crystals, are missing. With Pa, spin–orbit coupling could lower the edge by anything from almost nothing to about 1.2 eV, and no value from this spectrum is corrected for that. If p, d or f levels of Pa form a band edge, spin–orbit coupling mixes them, which can brighten a weak or forbidden transition, though not one that parity forbids, and can shrink the spread between polarisations. r²SCAN+rVV10 misplaces the f levels of Pa, so the transitions from or to them are unreliable.", "A weaker band lies below the main absorption, and the onset at 1 per μm may be either's.", "The remaining notes are on the crystal's structure and ground state.", "The ground state's moments on protactinium are the spins alone, without the orbital moments that spin–orbit coupling brings. The real moments on protactinium, and their order, may be quite different, or they may vanish.", "The magnetic order is undecided, since the lowest states are too close to rank with confidence. The spins lie 7.2 Å or more apart and hardly couple, so they would be paramagnetic at all but the lowest temperatures."]}, "run_times": {"this_property": ["HSE06 single point with band energies, 2 runs (11 atoms, 3×3×3 k-mesh, bands at 5 k-points, spin-polarised): 3.6 to 4.2 min each on 16 vCPUs (AMD EPYC).", "PBEsol+U single point, 2 runs (11 atoms, 8 k-points, spin-polarised): 18 s to 2.5 min each on 4 vCPUs (Intel Xeon).", "PBEsol+U search for the lowest filling of the orbitals (11 atoms, 8 k-points, spin-polarised, light settings): 38 s on 4 vCPUs (Intel Xeon).", "r²SCAN+rVV10 single point with independent-particle optics, 2 runs (11 atoms, 100 k-points, spin-polarised): 33 s (1 k-point for the optics, 41 empty bands) and 7.3 min (88 empty bands, k·p interpolation between the k-points) on 16 vCPUs (AMD EPYC).", "Together these used 4.4 vCPU-hours."]}}